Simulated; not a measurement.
{"formula": "Sr3BN3", "space_group": "P4/mmm", "property": "self-trapping of a carrier as a small polaron", "of": {"carrier": "hole"}, "method": {"name": "r²SCAN supercell at one k-point, searched from several distortions in PBEsol, with the carrier's self-interaction avoided by taking its energy from an orbital of the distorted, neutral cell and its forces from a run with a twentieth of it", "program": "VASP 6.6.1, with our DFT code for the permittivities", "known_error": "In 34 cases in oxides and halides, of which only three were free holes, it agreed with measurement on whether a carrier traps itself."}, "notes": ["A starting distortion around a single atom was calculated for N, and for no other element.", "Only a few of the crystal's bonds and sites were distorted, so a trap elsewhere isn't ruled out."], "values": {"trapping_energy_eV": 0.0}, "structure": {"cell": {"a": 3.825, "c": 8.395}, "sites": [["Sr", "1a", 0, 0, 0], ["Sr", "2h", 0.5, 0.5, 0.2858], ["B", "1b", 0, 0, 0.5], ["N", "1c", 0.5, 0.5, 0], ["N", "2g", 0, 0, 0.3392]], "relaxed_in": "r²SCAN", "starting_structure": "a calculated one from the Open Quantum Materials Database"}, "ground_state": {"method": "r²SCAN", "program": "our DFT code", "energy_above_hull_meV_per_atom": 0, "magnetic_order": "none"}, "notes_on_the_results": {"notes": ["The supercell has 56 atoms, and its images lie 10.8 Å apart. In that cell, at one mean-value k-point, away from Γ, VASP relaxed two starting distortions with PBEsol, in which none bound the hole, and then the likeliest of them with r²SCAN. In r²SCAN, at that k-point, the undistorted cell's highest filled orbital is 86% on N and 14% on Sr, counting only what lies within spheres about the atoms.", "No self-trapped hole was found. From the likeliest starting structure it spread too far to count as localised in both functionals, even when the forces that it exerts on the atoms were artificially increased. So the trapping energy is given as 0. A large polaron, wider than the cell, isn't ruled out.", "The remaining notes are on the crystal's structure and ground state.", "At its size, the gap in r²SCAN is typically 20 to 40% too narrow, by our tests, and can be under half the real one."]}, "run_times": {"this_property": ["Our DFT code, r²SCAN single point (7 atoms, 72 k-points): 6 s on 4 vCPUs (Intel Xeon).", "Our DFT code, r²SCAN DFPT Γ-point phonons, permittivity and Born charges with their ground state (7 atoms, 192 k-points, 605-point k-mesh for the density and further k-points of its own for the field's response): 23 s on 16 vCPUs (AMD EPYC).", "pydefect, finite-size charge corrections: 2 s on 4 vCPUs (Intel Xeon)."]}}